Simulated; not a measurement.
{"formula": "AgAuZnAl", "space_group": "F-43m", "property": "relaxed structure and formation energy", "method": {"name": "r²SCAN", "program": "our DFT code", "known_error": "On alloys and other crystals with few anions or none in our tests, it missed measured formation enthalpies by 0.05 eV per atom and volumes by 1.5% on average. Its competing phases and elements may have used any of our builds. Put on one zero, their energies agreed within 0.13 meV per atom in nine of ten, but about one magnetic run in fifty ended in another state."}, "notes": ["A learned potential took the relaxation's first steps, and DFT finished it. No distortion of lower symmetry was looked for, except any that an order of spins or orbitals brings, so the crystal may be unstable against one.", "The values with spin–orbit coupling rest on a further run, with no atom moved. All the others leave it out. In our tests on six compounds, our DFT code and VASP differed by 0.01 eV per atom on average in the coupling's effect on the formation energy.", "The hull is built from a list of measured and predicted phases of these elements, in the same method. Most of those were relaxed by a learned potential and then loosely by DFT, which in a few left the potential's cell as it was.", "In our tests the cohesive energies of 22 transition metals missed by 0.4 eV per atom on average, and a compound carries its elements' errors in proportion.", "The states at the Fermi level are averaged over about 0.1 eV.", "The formation energy is relative to fcc Ag, fcc Au, hcp Zn and fcc Al.", "Our list of phases has no other structure of this formula, so none was compared."], "structure": {"cell": {"a": 6.31}, "sites": [["Ag", "4a", 0, 0, 0], ["Au", "4b", 0.5, 0.5, 0.5], ["Zn", "4c", 0.25, 0.25, 0.25], ["Al", "4d", 0.75, 0.75, 0.75]], "relaxed_in": "r²SCAN", "before_relaxation": {"source": "a calculated one from the Alexandria database", "space_group": "F-43m", "cell": {"a": 6.376}, "sites": [["Ag", "4a", 0, 0, 0], ["Au", "4b", 0.5, 0.5, 0.5], ["Zn", "4c", 0.25, 0.25, 0.25], ["Al", "4d", 0.75, 0.75, 0.75]]}}, "values": {"formation_energy_eV_per_atom": -0.172, "energy_above_hull_meV_per_atom": 89, "cohesive_energy_eV_per_atom": 3.01, "band_gap_eV": 0.0, "states_at_fermi_level_per_eV_per_atom": 0.18, "unenhanced_sommerfeld_coefficient_mJ_per_K2_per_mol_of_atoms": 0.42, "density_g_per_cm3": 10.5, "volume_Å3_per_atom": 15.7, "magnetic_order": "none", "formation_energy_with_spin_orbit_eV_per_atom": -0.185, "band_gap_with_spin_orbit_eV": 0.0, "states_at_fermi_level_with_spin_orbit_per_eV_per_atom": 0.18, "dimensions_of_bonding": 3, "is_polar": false, "nearest_neighbours_Å": {"Ag–Al": 2.73, "Ag–Zn": 2.73, "Au–Zn": 2.73}, "neighbours": {"Ag": "4 Al at 2.73 Å, 4 Zn at 2.73 Å and 6 Au at 3.16 Å", "Au": "4 Zn at 2.73 Å, 4 Al at 2.73 Å and 6 Ag at 3.16 Å", "Zn": "4 Ag at 2.73 Å, 4 Au at 2.73 Å and 6 Al at 3.16 Å", "Al": "4 Ag at 2.73 Å, 4 Au at 2.73 Å and 6 Zn at 3.16 Å"}, "lowest_mixture_of_other_formulas": [{"formula": "Au2Zn2Al", "space_group": "P2_1/m", "share_of_atoms": 0.417, "formation_energy_eV_per_atom": -0.313, "structure_is_from": "our own calculations"}, {"formula": "Ag2Zn", "space_group": "P-62m", "share_of_atoms": 0.25, "formation_energy_eV_per_atom": -0.038, "structure_is_from": "Alexandria"}, {"formula": "AuAl2", "space_group": "Fm-3m", "share_of_atoms": 0.25, "formation_energy_eV_per_atom": -0.483, "structure_is_from": "the Materials Project"}, {"formula": "Ag", "share_of_atoms": 0.083}], "energy_above_that_mixture_meV_per_atom": 89}, "notes_on_the_results": {"notes": ["No lower state came from starting with parallel spins."]}, "run_times": {"relaxation_and_ground_state": ["The learned potential PET-MAD, first guess at the structure, which DFT may not use (4 atoms): 12 s on 4 vCPUs (AMD EPYC).", "Our DFT code, r²SCAN single point, 4 runs (4 atoms): from 5 s (5×5×5 k-mesh, spin-polarised) to 6 s (8×8×8 k-mesh, spin-polarised, light settings) on 4 vCPUs (AMD EPYC), summing to 21 s.", "Our DFT code, r²SCAN relaxation, 2 runs (4 atoms): 7 s (9×9×9 k-mesh, 2 steps) and 15 s (15×15×15 k-mesh, 4 steps) on 4 vCPUs (AMD EPYC).", "Our DFT code, r²SCAN single point with band energies (4 atoms, 9×9×9 k-mesh, bands at 132 k-points): 8 s on 4 vCPUs (AMD EPYC).", "Our DFT code, r²SCAN single point with density of states (4 atoms, 13×13×13 k-mesh): 8 s on 4 vCPUs (AMD EPYC).", "Our DFT code, r²SCAN+SOC single point with density of states (4 atoms, 13×13×13 k-mesh): 10 s on 16 vCPUs (AMD EPYC).", "Together these used 7.4 vCPU-minutes."]}}